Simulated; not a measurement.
{"formula": "TiFeB3", "space_group": "Cmcm", "property": "orbital make-up of the electronic states", "method": {"name": "r²SCAN, with Löwdin's projections of the states", "program": "our DFT code", "known_error": "In our tests on 61 crystals, our DFT code and VASP agreed within 0.05 eV on a centre and 1 point on a share nine times in ten, but another choice of orbitals often changes a share by 10 to 60% of itself, and typically moves a centre by 0.1 eV, or by 0.3 for an early metal's d and 0.7 for a metal's p."}, "notes": ["Our DFT code projects the states on free atoms' orbitals, made orthogonal by Löwdin's method, and our own script averages over energy, so counts and shares are approximate.", "A shell's centre is the mean energy of the middle 80% of its filled states, over all its element's atoms, and its marks are the means around their 10% and 90% points. Its count includes its share of the bonds, so a formally empty shell has one too.", "Energies are from the Fermi level, and states are counted down to −12 eV, or −17 for Ti 3d and B 2p. A shell may have gaps between its marks, so its centre is a mean and needn't be a level. Weight in a distant band can pull a mark far out, and the centre too.", "Densities of states are of both spins, and are converged to about 5%, except beside narrow peaks and in dips. Those at the Fermi level are averaged over about 0.1 eV, so beside a steep edge they take in its tail.", "The rest of the states lies in shells that aren't named, such as most elements' outer s, or in no orbital, as between the atoms. Most metals' empty p shells aren't projected on, so their neighbours' counts and shares take in part of that weight.", "The remaining notes are on the crystal's structure and ground state.", "r²SCAN puts the magnetic metals Cr, Fe and Co too low in energy beside many of their compounds, so one that has been made can seem unstable, most of all where that element is among its competing phases.", "r²SCAN can give a metal moments that are too large, or that the real one lacks, and can choose the wrong order."], "caution": "The crystal's structure or ground state is in some doubt; see the notes after the results.", "structure": {"cell": {"a": 3.132, "b": 17.866, "c": 2.992}, "sites": [["Ti", "4c", 0, 0.0742, 0.25], ["Fe", "4c", 0, 0.7941, 0.25], ["B", "4c", 0, 0.3769, 0.25], ["B", "4c", 0, 0.4753, 0.25], ["B", "4c", 0, 0.6754, 0.25]], "relaxed_in": "r²SCAN", "starting_structure": "a calculated one from the Alexandria database"}, "values": {"filled_shells": {"Ti 3d": {"electrons_per_atom": 2.9, "centre_eV": -3.39, "lower_mark_eV": -8.5, "upper_mark_eV": -0.8}, "Fe 3d": {"electrons_per_atom": 6.7, "centre_eV": -3.08, "lower_mark_eV": -5.6, "upper_mark_eV": -1.0}, "B 2p": {"electrons_per_atom": 2.6, "centre_eV": -5.33, "lower_mark_eV": -10.0, "upper_mark_eV": -2.4}}, "states_at_the_fermi_level_per_eV_per_atom": 0.27, "mean_states_per_eV_per_atom_in_ranges_from_the_fermi_level": {"−1.5 to 0 eV": 0.29, "−0.3 to 0 eV": 0.23, "0 to 0.3 eV": 0.34, "0 to 1.5 eV": 0.42}, "shares_at_the_fermi_level_percent": {"Fe 3d": 50, "Ti 3d": 33, "B 2p": 15, "the rest": 3}, "states_at_the_fermi_level_per_eV_per_atom_of_its_element": {"Ti 3d": 0.43, "Fe 3d": 0.66, "B 2p": 0.064}}, "ground_state": {"method": "r²SCAN", "program": "our DFT code", "energy_above_hull_meV_per_atom": 44, "magnetic_order": "antiferromagnetic"}, "notes_on_the_results": {"notes": ["Within 1.5 eV of the Fermi level the density of states, per eV and atom and averaged over about 0.1 eV, is highest (0.52) at +0.45 eV. Within 1.5 eV of the Fermi level it is lowest (0.21) at −0.25 eV.", "The remaining notes are on the crystal's structure and ground state.", "A non-collinear magnetic order, of which none was calculated, is likely to be lower.", "In its magnetic order, a distortion shifts atoms by up to 0.06 Å, which is averaged out in the structure that is given."]}, "run_times": {"this_property": ["Our DFT code, r²SCAN single point with density of states (40 atoms, 192 k-points, 924-point k-mesh for the density of states, spin-polarised): 21 min on 16 vCPUs (AMD EPYC)."]}}